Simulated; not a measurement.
{"material": "amorphous SiO₂/largely crystalline HfO₂ with an oxide layer of 75% Li and 25% Y", "family": "dipole layers between amorphous silica and largely crystalline hafnia", "design": {"dopant": "Y", "codopant": "Li", "share": 75}, "added_cations_1e14_per_cm2": {"Li": 5.44, "Y": 1.81}, "method": "Learned potentials made this structure. NEP89 quenched the two films, and PET-MAD relaxed them, and then, with every mass set to 25 u, melted the middle of the stack at 5000 K, held it at 3200 K for 4.5 ps, cooled it to 1400 K in 9 ps and then to 100 K, and relaxed it. r²SCAN at 500 eV (PAW, Γ point, dipole correction) then relaxed it for up to 12 steps, towards 0.12 eV/Å. Atoms tagged 0 stayed where the potentials put them, and those tagged 2 moved as one body. The undoped stacks' and crystalline oxides' values were calculated beforehand in the DFT code, with the same PAW files. A threshold shift is the vacuum step of a blank, which is the same stack with a layer of HfO₂, less this stack's.", "check_against_measurements": "This method missed its check: for six elements, differences between mean shifts were 0.32 V off, where 0.25 was allowed and predicting no change gives 0.44. That supports a large change's direction, and not its size. The other quantities are unchecked. No measured shift was compared for Li. Measured with Y alone, in other stacks: −0.14 V for 0.1 nm of its oxide, and −0.22 V for 0.7 nm (Zheng et al., IEEE Transactions on Electron Devices, 2022).", "limits": "There is no silicon channel, gate metal or fixed charge, and the layer was put at the interface by hand. The potentials have no explicit long-range electrostatics. PET-MAD's energies favour large dipoles more than r²SCAN's do, so it probably exaggerates differences between layers. The slab's free faces can set its gap. The melt's height is fixed by an assumed volume for each oxide, which the added thickness mostly repeats.", "note": "This is one small glass. Its step scatters from glass to glass by 0.6 to 1.2 V, depending on the layer, so only the mean of many is a prediction. A state's shares are as the DFT code divides it among the atoms, and another division would give other shares.", "zero_of_the_shifts": "The blank only adds HfO₂ to HfO₂, which should shift nothing, yet its vacuum step lies 0.26 ± 0.05 V from that of the stack with no layer, for an unknown cause. So the zero of these shifts is unsure by about that much, and those from the blank were mostly more negative than the measured ones.", "threshold_shift_of_all_cells_V": {"mean": -0.751, "standard_error": 0.082, "cells": 127, "mean_from_the_stack_with_no_layer": -0.49}, "r2SCAN": {"vacuum_step_hafnia_less_silica_eV": -1.522, "slab_gap_eV": 3.872, "highest_filled_state_shares": {"O": 0.94, "Si": 0.02, "Hf": 0.0, "Li": 0.03, "Y": 0.01}, "lowest_empty_state_shares": {"O": 0.4, "Si": 0.0, "Hf": 0.6, "Li": 0.0, "Y": 0.0}, "threshold_shift_V": 0.108, "largest_force_left_eV_per_angstrom": 0.08, "dopants": {"Li": {"effective_coordination_number": 3.21, "oxygen_bond_angstrom": 1.997, "share_of_its_oxygens_on_Si": 0.47, "share_of_its_oxygens_on_Hf": 0.65}, "Y": {"effective_coordination_number": 5.47, "oxygen_bond_angstrom": 2.249, "share_of_its_oxygens_on_Si": 0.33, "share_of_its_oxygens_on_Hf": 0.75}}, "Si_O_Si_bridges": 44, "oxygens_on_one_Si": 8, "O_O_bonds": 0}, "structure_from_the_learned_potentials": {"cell_angstrom": [10.5, 10.5, 28.0], "elements": "O O O O O Si Si O Si Si Si O Si Si O O O Si O Si Si O O Si Si Si O O O O O Si O O O O O O O O Si O O O Si O O O O O O O O Si O O O Si Si O Si Si Si O Si O Si O O O O O Hf O O O Hf O Hf O O O O O O O Hf O O O Hf Hf O O O O Hf O O O O O O Hf Hf O Hf O Hf O O Hf O O Hf Hf O O Hf O Hf O Hf O Hf O Hf O O Hf O Hf O O Hf O O O O O O O Hf Hf O Li Li Li O Y Li O Li Li O O O Y", "tags": "10101100000011110010110100110001001100111010000101011100101101001011011021122222121211221221222121211111111222211122211221121112221212122121121111111111111111", "positions_angstrom": [[9.455, 7.407, 10.572], [6.463, 9.793, 5.284], [7.929, 5.954, 12.328], [7.145, 3.904, 5.664], [6.928, 3.768, 13.236], [9.358, 0.774, 9.063], [5.062, 9.721, 6.122], [4.737, 3.018, 6.208], [2.286, 0.317, 6.201], [1.471, 7.931, 7.47], [6.609, 5.971, 8.557], [3.157, 4.156, 7.938], [3.799, 4.49, 11.686], [8.478, 6.11, 10.803], [1.134, 8.052, 9.06], [2.779, 4.085, 12.865], [5.326, 6.929, 8.182], [5.747, 4.28, 6.399], [2.626, 0.026, 12.919], [3.699, 2.698, 7.397], [0.134, 8.538, 10.247], [4.546, 3.115, 11.176], [3.79, 0.089, 5.565], [6.949, 2.62, 14.418], [8.681, 3.822, 6.232], [6.807, 9.943, 8.551], [9.922, 9.958, 9.834], [3.809, 8.71, 11.295], [4.597, 8.189, 6.012], [6.177, 4.528, 7.95], [0.676, 4.201, 8.576], [3.974, 2.017, 10.118], [8.748, 3.639, 7.852], [8.982, 10.395, 5.344], [2.649, 7.902, 13.458], [7.003, 6.117, 10.087], [1.889, 9.407, 6.913], [8.011, 6.479, 7.836], [9.752, 2.194, 9.773], [7.719, 0.702, 9.048], [2.186, 4.042, 9.255], [4.516, 2.015, 8.616], [4.91, 9.56, 14.816], [9.978, 0.842, 7.561], [9.97, 1.032, 5.945], [5.452, 10.163, 7.661], [8.366, 7.775, 5.522], [2.394, 2.521, 9.927], [2.732, 6.909, 7.218], [1.082, 8.779, 11.53], [0.962, 0.732, 5.337], [3.397, 2.269, 14.722], [4.389, 0.614, 10.749], [2.51, 9.042, 12.296], [9.45, 2.54, 5.585], [2.49, 1.681, 7.075], [5.065, 5.446, 12.2], [7.912, 9.303, 5.863], [5.107, 9.675, 11.075], [6.162, 9.262, 9.886], [9.066, 6.73, 6.576], [6.559, 5.338, 13.037], [4.341, 6.862, 6.873], [4.889, 5.607, 5.968], [6.201, 10.082, 13.994], [9.337, 5.275, 5.894], [9.713, 3.7, 9.149], [5.998, 9.681, 12.406], [0.046, 7.358, 6.906], [2.85, 5.021, 10.413], [9.244, 4.762, 10.285], [7.828, 9.237, 7.496], [9.591, 9.364, 21.176], [1.308, 7.482, 17.206], [6.178, 4.408, 17.966], [0.204, 0.614, 20.897], [6.923, 7.613, 22.267], [5.772, 2.364, 22.706], [4.332, 2.362, 21.187], [2.963, 9.355, 22.649], [9.454, 9.379, 19.051], [0.519, 5.864, 22.712], [1.496, 5.917, 18.953], [5.772, 5.867, 22.706], [1.051, 3.804, 17.785], [9.364, 2.35, 18.968], [6.924, 4.114, 22.272], [2.962, 5.858, 22.66], [4.138, 9.292, 19.053], [0.205, 4.112, 20.9], [9.589, 2.364, 21.179], [2.838, 7.608, 18.602], [2.926, 0.612, 20.702], [5.452, 4.112, 20.891], [2.963, 2.354, 22.665], [6.334, 6.21, 14.369], [9.59, 5.864, 21.175], [4.314, 0.739, 17.07], [0.52, 2.361, 22.716], [1.471, 1.007, 17.325], [6.022, 3.301, 15.575], [3.654, 4.048, 16.843], [1.044, 5.635, 15.535], [5.182, 2.593, 17.231], [2.286, 7.286, 15.359], [9.428, 7.712, 17.012], [0.322, 9.365, 17.244], [5.453, 7.61, 20.881], [4.335, 5.86, 21.186], [2.929, 7.6, 20.701], [8.211, 2.368, 22.644], [8.018, 7.786, 18.436], [6.957, 9.528, 18.304], [4.05, 5.901, 19.028], [1.672, 7.609, 22.286], [1.67, 4.109, 22.292], [8.18, 4.114, 20.688], [1.435, 9.3, 15.553], [8.001, 3.955, 18.515], [8.179, 0.618, 20.687], [6.92, 0.614, 22.27], [9.047, 5.822, 18.945], [3.006, 0.466, 18.592], [8.211, 9.364, 22.637], [2.773, 4.319, 18.674], [3.862, 2.44, 19.02], [10.464, 2.37, 16.851], [2.927, 4.102, 20.708], [0.521, 9.362, 22.714], [4.336, 9.36, 21.178], [6.225, 1.242, 13.952], [1.672, 0.61, 22.288], [6.913, 2.026, 18.128], [0.208, 7.614, 20.892], [0.11, 5.779, 17.434], [5.772, 9.364, 22.7], [8.212, 5.868, 22.639], [1.672, 9.384, 18.73], [8.182, 7.612, 20.685], [9.188, 4.182, 16.889], [6.72, 7.19, 17.12], [5.45, 0.614, 20.885], [2.511, 3.996, 14.902], [8.184, 0.519, 18.566], [0.721, 2.959, 15.148], [4.394, 6.924, 13.421], [9.566, 3.802, 14.64], [5.392, 9.069, 17.248], [3.591, 5.79, 14.839], [3.102, 0.205, 15.103], [7.45, 7.751, 15.272], [3.791, 7.574, 16.771], [8.609, 0.423, 15.094], [3.164, 1.928, 12.839], [9.415, 0.47, 16.888], [8.455, 2.311, 14.894], [7.549, 9.511, 14.621], [5.287, 5.786, 16.369]]}, "structure_after_r2SCAN": {"cell_angstrom": [10.5, 10.5, 28.0], "elements": "O O O O O Si Si O Si Si Si O Si Si O O O Si O Si Si O O Si Si Si O O O O O Si O O O O O O O O Si O O O Si O O O O O O O O Si O O O Si Si O Si Si Si O Si O Si O O O O O Hf O O O Hf O Hf O O O O O O O Hf O O O Hf Hf O O O O Hf O O O O O O Hf Hf O Hf O Hf O O Hf O O Hf Hf O O Hf O Hf O Hf O Hf O Hf O O Hf O Hf O O Hf O O O O O O O Hf Hf O Li Li Li O Y Li O Li Li O O O Y", "tags": "10101100000011110010110100110001001100111010000101011100101101001011011021122222121211221221222121211111111222211122211221121112221212122121121111111111111111", "positions_angstrom": [[9.432, 7.385, 10.578], [6.463, 9.793, 5.284], [7.888, 5.912, 12.328], [7.145, 3.904, 5.664], [6.794, 3.731, 13.164], [9.347, 0.772, 9.058], [5.062, 9.721, 6.122], [4.737, 3.018, 6.208], [2.286, 0.317, 6.201], [1.471, 7.931, 7.47], [6.609, 5.971, 8.557], [3.157, 4.156, 7.938], [3.744, 4.479, 11.668], [8.458, 6.089, 10.812], [1.119, 8.056, 9.056], [2.706, 4.056, 12.823], [5.326, 6.929, 8.182], [5.747, 4.28, 6.399], [2.581, 0.016, 12.853], [3.699, 2.698, 7.397], [0.097, 8.522, 10.231], [4.51, 3.112, 11.168], [3.79, 0.089, 5.565], [6.81, 2.571, 14.334], [8.681, 3.822, 6.232], [6.807, 9.943, 8.551], [9.888, 9.939, 9.811], [3.722, 8.703, 11.193], [4.597, 8.189, 6.012], [6.177, 4.528, 7.95], [0.676, 4.201, 8.576], [3.962, 2.005, 10.111], [8.748, 3.639, 7.852], [8.982, 10.395, 5.344], [2.61, 7.903, 13.415], [6.992, 6.108, 10.086], [1.889, 9.407, 6.913], [8.011, 6.479, 7.836], [9.757, 2.187, 9.77], [7.708, 0.714, 9.032], [2.177, 4.033, 9.243], [4.516, 2.015, 8.616], [4.804, 9.534, 14.795], [9.978, 0.842, 7.561], [9.97, 1.032, 5.945], [5.452, 10.163, 7.661], [8.366, 7.775, 5.522], [2.384, 2.507, 9.899], [2.732, 6.909, 7.218], [1.02, 8.77, 11.523], [0.962, 0.732, 5.337], [3.25, 2.227, 14.694], [4.386, 0.605, 10.733], [2.465, 9.03, 12.244], [9.45, 2.54, 5.585], [2.49, 1.681, 7.075], [4.999, 5.452, 12.159], [7.912, 9.303, 5.863], [5.053, 9.64, 11.031], [6.156, 9.251, 9.874], [9.066, 6.73, 6.576], [6.485, 5.314, 12.999], [4.341, 6.862, 6.873], [4.889, 5.607, 5.968], [6.091, 10.032, 13.954], [9.337, 5.275, 5.894], [9.713, 3.694, 9.146], [5.902, 9.577, 12.385], [0.046, 7.358, 6.906], [2.812, 5.021, 10.397], [9.227, 4.749, 10.279], [7.828, 9.237, 7.496], [9.404, 9.327, 21.1], [1.142, 7.446, 17.134], [6.025, 4.364, 17.885], [0.017, 0.577, 20.821], [6.736, 7.576, 22.191], [5.584, 2.327, 22.63], [4.145, 2.325, 21.111], [2.776, 9.318, 22.573], [9.303, 9.344, 18.973], [0.332, 5.827, 22.636], [1.34, 5.874, 18.875], [5.585, 5.83, 22.63], [0.903, 3.763, 17.712], [9.208, 2.311, 18.894], [6.737, 4.077, 22.196], [2.775, 5.821, 22.584], [3.968, 9.253, 18.981], [0.018, 4.075, 20.824], [9.402, 2.327, 21.103], [2.674, 7.575, 18.523], [2.739, 0.575, 20.625], [5.265, 4.075, 20.814], [2.776, 2.317, 22.589], [6.237, 6.179, 14.329], [9.403, 5.827, 21.099], [4.173, 0.695, 17.007], [0.333, 2.324, 22.64], [1.33, 0.976, 17.243], [5.87, 3.235, 15.491], [3.514, 4.019, 16.776], [0.901, 5.596, 15.468], [5.033, 2.548, 17.152], [2.14, 7.246, 15.292], [9.264, 7.678, 16.923], [0.165, 9.327, 17.163], [5.266, 7.573, 20.805], [4.148, 5.823, 21.11], [2.742, 7.563, 20.625], [8.024, 2.33, 22.568], [7.87, 7.75, 18.358], [6.808, 9.491, 18.239], [3.889, 5.866, 18.953], [1.485, 7.572, 22.21], [1.483, 4.072, 22.216], [7.992, 4.077, 20.611], [1.285, 9.259, 15.475], [7.843, 3.91, 18.435], [7.992, 0.581, 20.611], [6.733, 0.577, 22.194], [8.896, 5.785, 18.869], [2.855, 0.433, 18.512], [8.024, 9.327, 22.561], [2.621, 4.283, 18.602], [3.707, 2.403, 18.946], [10.32, 2.332, 16.775], [2.74, 4.064, 20.632], [0.334, 9.324, 22.637], [4.149, 9.323, 21.102], [6.098, 1.192, 13.852], [1.485, 0.573, 22.212], [6.757, 1.991, 18.059], [0.02, 7.577, 20.816], [-0.044, 5.734, 17.36], [5.585, 9.327, 22.624], [8.024, 5.831, 22.563], [1.518, 9.354, 18.64], [7.995, 7.575, 20.609], [9.032, 4.144, 16.81], [6.567, 7.159, 17.059], [5.263, 0.577, 20.809], [2.379, 3.959, 14.854], [8.031, 0.48, 18.476], [0.575, 2.926, 15.078], [4.318, 6.904, 13.407], [9.43, 3.737, 14.546], [5.241, 9.028, 17.168], [3.456, 5.755, 14.777], [2.975, 0.151, 15.045], [7.346, 7.709, 15.223], [3.634, 7.546, 16.701], [8.525, 0.384, 14.972], [3.096, 1.911, 12.808], [9.266, 0.435, 16.801], [8.314, 2.27, 14.811], [7.449, 9.469, 14.567], [5.146, 5.752, 16.311]]}, "run_times": ["melt and quench of 2 cells with the learned potential PET-MAD, 64 runs (158 atoms): 1,985 to 5,179 s each on 4 vCPUs (AMD EPYC, Intel Xeon).", "r²SCAN relaxation, 127 runs (158 atoms): 90 to 595 s each on 16 vCPUs (AMD EPYC, Intel Xeon).", "HSE06 single point, 4 runs (158 atoms): 403 to 1,016 s each on 16 vCPUs (AMD EPYC, Intel Xeon)."]}